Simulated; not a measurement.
{"material": "amorphous Zr₀.₉Mg₀.₁O₁.₉ on monolayer MoS₂", "family": "amorphous insulators on monolayer channels", "design": {"channel": "MoS2", "host": "Zr", "guest": "Mg", "share": 0.1, "nitrogen": 0}, "what": "one periodic stack of amorphous Zr₀.₉Mg₀.₁O₁.₉ and monolayer MoS₂, with two interfaces", "formula": "Mg4Mo12Zr35H8O78S24", "method": "A stack is periodic, with one perfect trigonal prismatic sheet of 12 formula units between the two faces of a film of the insulator. The film was melted and quenched alone by the learned potential PET-MAD, with every mass set to 25 u, and four hydrogens on each face, which extra anions balance (two H₂O in an oxide). Restraints kept it within 21 Å, the anions apart, and each hydrogen on an anion near its face. That potential, with D3's dispersion, laid the sheet on the film and set the stack's height. Then r²SCAN+rVV10 relaxed its atoms for up to about eight steps at Γ, and r²SCAN at one other k-point lined up the sheet and the film's middle by the potentials at their atoms. The insulator's edges are medians over 6 cells of the glass alone, which PET-MAD quenched and r²SCAN relaxed. They are from PBE0 with 1/ε∞ of exact exchange, in one snapshot of PET-MAD's zero-point and 300 K vibrations. The sheet is cut from the 2H crystal, as r²SCAN+rVV10 relaxes that. Its edges are the free sheet's in HSE06, each moved as spin–orbit coupling moves r²SCAN's. The code is our DFT code, but for the crystal, the spin–orbit shifts and the glass's ε∞, which are VASP's.", "check_against_measurements": {"summary": "This method failed its check, against 20 barriers for holes by photoemission on MoS₂ and WS₂ of one or more layers. A change of insulator was 1.31 eV off (root mean square), where 0.5 was allowed and predicting no change gives 1.28. The values were 1.0 eV off, and the worst, one each of TiO₂ and ZnO, 2.5 eV. Three changes of channel on silica were 0.95 eV off, against 0.57. Six conduction edges by internal photoemission were from 0.4 eV too low to 1.4 eV too high. These figures are from before hydrogen was tethered to the anions in the melt. The channel's gap, which the barrier for electrons subtracts, is unchecked, as are the density, the permittivity and the bonds.", "properties": {}}, "caveats": ["The barriers rest on the dipoles of the film's faces, which the potential and the assumed amount of hydrogen set, and the standard errors leave that out. The potential feels no long-range field, and nothing keeps a film unpolarised. So a stack's barriers are for the film's middle, between faces whose own can differ by 2 eV. An insulator that is grown on a sheet may meet it quite differently, and its screening of the sheet's gap isn't included.", "A stack has a gap if r²SCAN gives it over 0.3 eV at its one k-point. The others are averaged in, and the mean is unsound if they are the majority.", "By our own rule, a cell is partly crystallised if its cations' strongest Bragg peak is over half a perfect crystal's. Glassy ones have 0.15 to 0.4 of it, and some lie between.", "The hybrid's gaps of these glasses can miss those of real films by about 2 eV either way. Silica's is 9.9 eV against a measured 8.9 (Afanas'ev and Stesmans, 2000).", "The quick quench leaves defects in some films, such as molecules of water, or silicon with under four anions."], "against_photoemission": "This very pair wasn't compared. In the check's ZrO₂ on monolayer MoS₂, the barrier for holes is 1.51 eV below one group's measured value. In the check's ZrO₂ on multilayer MoS₂, the barrier for holes is 0.23 eV above one group's measured value. Those two groups' measurements conflict by about 1.7 eV, once the calculated change with thickness is allowed for. This design may miss by another amount.", "this_stack": {"electron_barrier_ev": 2.134, "hole_barrier_ev": 1.297, "r2scan_gap_at_one_k_point_ev": 2.137}, "mean_of_all_stacks": {"electron_barrier_ev": 2.022, "hole_barrier_ev": 1.409, "percent_with_a_gap": 100.0}, "partly_crystallised": false, "strongest_bragg_peak_of_the_cations": 0.295, "closest_pair_across_without_hydrogen": {"atoms": "S–O", "angstrom": 3.03}, "hydrogens_on_no_anion": 0, "oxygens_with_two_or_more_hydrogens": 0, "quench_ps": 14.1, "structure_from_learned_potential": {"lattice_angstrom": [[11.0, 0.0, 0.0], [-5.5, 9.526, 0.0], [0.0, 0.0, 25.103]], "sites_fractional": [["Mo", 0.1665, 0.6693, 0.0613], ["S", 0.832, 0.3348, 0.9998], ["S", 0.8335, 0.3345, 0.1237], ["Mo", 0.3329, 0.0021, 0.062], ["S", 0.9993, 0.6689, 0.9998], ["S", 0.0007, 0.6698, 0.1237], ["Mo", 0.1659, 0.1683, 0.0616], ["S", 0.8333, 0.8352, 0.9997], ["S", 0.8337, 0.8362, 0.1236], ["Mo", 0.3332, 0.502, 0.0613], ["S", 0.9998, 0.1679, 0.9993], ["S", 0.9998, 0.1688, 0.1233], ["Mo", 0.5002, 0.8361, 0.0619], ["S", 0.1665, 0.5021, 0.9993], ["S", 0.1643, 0.5009, 0.122], ["Mo", 0.4999, 0.3347, 0.0622], ["S", 0.1667, 0.0019, 0.9999], ["S", 0.1662, 0.0026, 0.1237], ["Mo", 0.6672, 0.6693, 0.0617], ["S", 0.3334, 0.3349, 0.9999], ["S", 0.3323, 0.3355, 0.1236], ["Mo", 0.8336, 0.0022, 0.0615], ["S", 0.5005, 0.6703, 0.0], ["S", 0.5002, 0.6688, 0.1234], ["Mo", 0.6662, 0.1684, 0.0619], ["S", 0.3337, 0.8364, 0.9999], ["S", 0.3328, 0.8353, 0.1238], ["Mo", 0.8339, 0.5015, 0.0623], ["S", 0.4996, 0.1684, 0.0003], ["S", 0.4994, 0.1681, 0.1241], ["Mo", 0.9999, 0.8359, 0.0617], ["S", 0.6681, 0.5016, 0.0008], ["S", 0.6668, 0.5027, 0.124], ["Mo", 0.9986, 0.3336, 0.0609], ["S", 0.6667, 0.0023, 0.9999], ["S", 0.6676, 0.0027, 0.1236], ["O", 0.1141, 0.5909, 0.4533], ["O", 0.6812, 0.4588, 0.3601], ["Zr", 0.1429, 0.8718, 0.5802], ["O", 0.0507, 0.7998, 0.4936], ["O", 0.3418, 0.3768, 0.8203], ["Zr", 0.5541, 0.279, 0.3095], ["O", 0.9636, 0.5659, 0.7975], ["Zr", 0.7533, 0.718, 0.5994], ["Zr", 0.4552, 0.6, 0.4897], ["O", 0.0538, 0.3582, 0.8397], ["O", 0.5697, 0.5786, 0.5447], ["Zr", 0.5658, 0.5563, 0.3722], ["O", 0.7801, 0.7427, 0.3437], ["O", 0.7902, 0.5653, 0.7069], ["Zr", 0.1536, 0.2515, 0.7907], ["O", 0.3108, 0.5516, 0.231], ["Zr", 0.8487, 0.7696, 0.4687], ["O", 0.837, 0.9304, 0.6298], ["O", 0.5513, 0.5448, 0.903], ["O", 0.7017, 0.3013, 0.592], ["O", 0.4104, 0.9614, 0.773], ["O", 0.7196, 0.3235, 0.7609], ["O", 0.9679, 0.8092, 0.6241], ["Zr", 0.3296, 0.2291, 0.6573], ["O", 0.064, 0.8407, 0.737], ["O", 0.5126, 0.3139, 0.4809], ["O", 0.4256, 0.091, 0.2834], ["Zr", 0.4322, 0.7816, 0.7746], ["Zr", 0.8817, 0.6846, 0.7715], ["O", 0.5942, 0.185, 0.3767], ["O", 0.5768, 0.847, 0.2491], ["O", 0.4849, 0.8609, 0.6315], ["O", 0.9371, 0.9499, 0.4243], ["O", 0.1382, 0.0423, 0.5465], ["O", 0.8527, 0.8004, 0.8338], ["Zr", 0.0321, 0.2871, 0.6702], ["O", 0.455, 0.6248, 0.7366], ["O", 0.3782, 0.43, 0.6658], ["O", 0.0618, 0.7972, 0.3577], ["O", 0.1306, 0.6817, 0.5653], ["O", 0.6757, 0.0138, 0.5688], ["O", 0.9164, 0.3834, 0.6916], ["Mg", 0.1463, 0.7798, 0.4302], ["O", 0.5115, 0.6745, 0.3313], ["O", 0.4825, 0.8074, 0.4717], ["Zr", 0.5401, 0.9819, 0.4184], ["O", 0.4266, 0.3553, 0.3312], ["O", 0.9767, 0.4125, 0.5426], ["Zr", 0.6136, 0.1145, 0.7579], ["O", 0.601, 0.0917, 0.4856], ["O", 0.3303, 0.9194, 0.4053], ["O", 0.7791, 0.1406, 0.8001], ["Zr", 0.5769, 0.5315, 0.7039], ["O", 0.6002, 0.6977, 0.6514], ["Zr", 0.5014, 0.5736, 0.8312], ["O", 0.6434, 0.5691, 0.7826], ["O", 0.7624, 0.3849, 0.4993], ["O", 0.6508, 0.1449, 0.6794], ["Zr", 0.1819, 0.5179, 0.5574], ["O", 0.9089, 0.0959, 0.7108], ["Zr", 0.7919, 0.2203, 0.5342], ["Zr", 0.3408, 0.1467, 0.5101], ["O", 0.6004, 0.8027, 0.8218], ["Zr", 0.0107, 0.9661, 0.6905], ["O", 0.3331, 0.6341, 0.8351], ["O", 0.5168, 0.3076, 0.6968], ["O", 0.1096, 0.1642, 0.6313], ["O", 0.4897, 0.9069, 0.3303], ["O", 0.6638, 0.5045, 0.6266], ["Zr", 0.799, 0.9529, 0.7886], ["Zr", 0.9262, 0.379, 0.7776], ["O", 0.1885, 0.482, 0.6338], ["O", 0.3893, 0.4662, 0.4182], ["O", 0.815, 0.6179, 0.541], ["O", 0.6236, 0.9304, 0.7329], ["O", 0.2613, 0.4393, 0.5078], ["O", 0.2409, 0.7826, 0.2782], ["Zr", 0.2607, 0.2641, 0.3856], ["O", 0.3449, 0.9715, 0.54], ["O", 0.8882, 0.1901, 0.6093], ["O", 0.8637, 0.5979, 0.4359], ["O", 0.2372, 0.9902, 0.6504], ["Zr", 0.6869, 0.8731, 0.3201], ["Zr", 0.2804, 0.9352, 0.3271], ["O", 0.4128, 0.2593, 0.5798], ["Zr", 0.6966, 0.9948, 0.6532], ["Zr", 0.9633, 0.0589, 0.5675], ["O", 0.9962, 0.0748, 0.8181], ["O", 0.6424, 0.6651, 0.4423], ["O", 0.7135, 0.9833, 0.3897], ["Zr", 0.9598, 0.5755, 0.5084], ["O", 0.8315, 0.837, 0.7321], ["O", 0.1923, 0.0738, 0.3366], ["O", 0.1042, 0.3706, 0.7445], ["Mg", 0.8797, 0.6167, 0.3538], ["Zr", 0.4792, 0.8937, 0.5473], ["O", 0.9128, 0.456, 0.3611], ["O", 0.3891, 0.6779, 0.5607], ["O", 0.2192, 0.5571, 0.3452], ["Zr", 0.387, 0.6473, 0.6603], ["Zr", 0.0664, 0.4429, 0.3947], ["O", 0.6837, 0.3763, 0.2512], ["Zr", 0.6203, 0.4123, 0.5498], ["Zr", 0.7269, 0.3671, 0.6715], ["Mg", 0.2526, 0.885, 0.7155], ["O", 0.8699, 0.2826, 0.437], ["Zr", 0.9864, 0.9367, 0.3495], ["Zr", 0.347, 0.6811, 0.2883], ["O", 0.2989, 0.7305, 0.7094], ["O", 0.8227, 0.8582, 0.5337], ["O", 0.2442, 0.1438, 0.4435], ["Mg", 0.8997, 0.1163, 0.4291], ["Zr", 0.7408, 0.3563, 0.4186], ["O", 0.885, 0.9939, 0.2996], ["O", 0.9205, 0.1422, 0.5068], ["O", 0.1904, 0.1529, 0.7259], ["O", 0.0753, 0.2551, 0.3869], ["H", 0.516, 0.9771, 0.3022], ["H", 0.6054, 0.8392, 0.2137], ["H", 0.2557, 0.4901, 0.2028], ["H", 0.7093, 0.3661, 0.2157], ["H", 0.0142, 0.3181, 0.8738], ["H", 0.5035, 0.4521, 0.918], ["H", 0.9338, 0.8653, 0.8541], ["H", 0.2371, 0.5563, 0.8371]]}, "structure_after_r2scan": {"lattice_angstrom": [[11.0, 0.0, 0.0], [-5.5, 9.526, 0.0], [0.0, 0.0, 25.103]], "sites_fractional": [["Mo", 0.1685, 0.6828, 0.067], ["S", 0.8346, 0.3491, 0.0049], ["S", 0.8358, 0.3486, 0.1289], ["Mo", 0.335, 0.0156, 0.0674], ["S", 0.0016, 0.6826, 0.005], ["S", 0.0023, 0.6829, 0.1296], ["Mo", 0.1684, 0.1821, 0.067], ["S", 0.8351, 0.8488, 0.0048], ["S", 0.8346, 0.8492, 0.1294], ["Mo", 0.3352, 0.5159, 0.0668], ["S", 0.0018, 0.1818, 0.0045], ["S", 0.0018, 0.1823, 0.1291], ["Mo", 0.5017, 0.8493, 0.0673], ["S", 0.1686, 0.5162, 0.0044], ["S", 0.1675, 0.5151, 0.1283], ["Mo", 0.5024, 0.3494, 0.0674], ["S", 0.1684, 0.0152, 0.005], ["S", 0.1683, 0.0159, 0.1296], ["Mo", 0.6685, 0.6824, 0.067], ["S", 0.3354, 0.3489, 0.005], ["S", 0.3349, 0.3491, 0.1292], ["Mo", 0.8351, 0.0157, 0.067], ["S", 0.5021, 0.6835, 0.0049], ["S", 0.5016, 0.6818, 0.1291], ["Mo", 0.668, 0.1822, 0.0671], ["S", 0.3353, 0.8495, 0.005], ["S", 0.3349, 0.8488, 0.1297], ["Mo", 0.8355, 0.5161, 0.0675], ["S", 0.5015, 0.1824, 0.0051], ["S", 0.5017, 0.1824, 0.1296], ["Mo", 0.0016, 0.849, 0.0673], ["S", 0.67, 0.516, 0.0054], ["S", 0.6688, 0.5163, 0.1297], ["Mo", 0.0018, 0.3485, 0.0665], ["S", 0.668, 0.0156, 0.0049], ["S", 0.6688, 0.0161, 0.1293], ["O", 0.1207, 0.6075, 0.462], ["O", 0.7081, 0.4579, 0.3527], ["Zr", 0.1386, 0.8691, 0.5812], ["O", 0.0438, 0.7987, 0.4953], ["O", 0.3345, 0.3757, 0.8179], ["Zr", 0.5739, 0.2715, 0.3063], ["O", 0.9529, 0.5608, 0.7939], ["Zr", 0.7446, 0.7106, 0.5984], ["Zr", 0.4577, 0.6007, 0.4814], ["O", 0.0441, 0.353, 0.8359], ["O", 0.5526, 0.5628, 0.539], ["Zr", 0.5869, 0.5496, 0.369], ["O", 0.7961, 0.741, 0.3431], ["O", 0.7795, 0.5649, 0.7037], ["Zr", 0.1461, 0.2483, 0.7882], ["O", 0.2954, 0.5197, 0.2424], ["Zr", 0.8487, 0.7716, 0.4668], ["O", 0.8247, 0.9229, 0.629], ["O", 0.5363, 0.5424, 0.9039], ["O", 0.6996, 0.2996, 0.5887], ["O", 0.3998, 0.9555, 0.7699], ["O", 0.713, 0.3229, 0.7567], ["O", 0.9605, 0.8095, 0.6222], ["Zr", 0.321, 0.2216, 0.6556], ["O", 0.0523, 0.8364, 0.7352], ["O", 0.4997, 0.3011, 0.4808], ["O", 0.4398, 0.0808, 0.2837], ["Zr", 0.4255, 0.7782, 0.7705], ["Zr", 0.8706, 0.6804, 0.7697], ["O", 0.6201, 0.1875, 0.3738], ["O", 0.5722, 0.8327, 0.2494], ["O", 0.481, 0.855, 0.6276], ["O", 0.9452, 0.9508, 0.4225], ["O", 0.1323, 0.0383, 0.5453], ["O", 0.8443, 0.7977, 0.8323], ["Zr", 0.0326, 0.2918, 0.6654], ["O", 0.4475, 0.6209, 0.7334], ["O", 0.3631, 0.4204, 0.6654], ["O", 0.0752, 0.8023, 0.3609], ["O", 0.1178, 0.677, 0.5686], ["O", 0.676, 0.0121, 0.567], ["O", 0.9107, 0.3814, 0.688], ["Mg", 0.1598, 0.7943, 0.4355], ["O", 0.5271, 0.6628, 0.3282], ["O", 0.4898, 0.8078, 0.4679], ["Zr", 0.5519, 0.9834, 0.4169], ["O", 0.4478, 0.3485, 0.3286], ["O", 0.9723, 0.4115, 0.5415], ["Zr", 0.6024, 0.1133, 0.7552], ["O", 0.604, 0.0888, 0.4844], ["O", 0.3423, 0.926, 0.4045], ["O", 0.7697, 0.1402, 0.7968], ["Zr", 0.5646, 0.5233, 0.7022], ["O", 0.587, 0.6845, 0.6479], ["Zr", 0.4939, 0.5714, 0.8303], ["O", 0.6338, 0.5637, 0.7813], ["O", 0.758, 0.381, 0.4943], ["O", 0.6428, 0.1438, 0.6767], ["Zr", 0.1793, 0.53, 0.5476], ["O", 0.9015, 0.0945, 0.7082], ["Zr", 0.7927, 0.219, 0.532], ["Zr", 0.3317, 0.134, 0.5084], ["O", 0.5926, 0.7987, 0.8186], ["Zr", 0.9986, 0.9637, 0.6898], ["O", 0.3269, 0.632, 0.8321], ["O", 0.5085, 0.3025, 0.6951], ["O", 0.1017, 0.1567, 0.6307], ["O", 0.4995, 0.8983, 0.331], ["O", 0.6514, 0.4956, 0.6238], ["Zr", 0.7902, 0.9516, 0.7869], ["Zr", 0.918, 0.3745, 0.7736], ["O", 0.1835, 0.4759, 0.624], ["O", 0.4113, 0.4539, 0.4158], ["O", 0.802, 0.6118, 0.5394], ["O", 0.6149, 0.9301, 0.7306], ["O", 0.2395, 0.4604, 0.4836], ["O", 0.2455, 0.7706, 0.2812], ["Zr", 0.2754, 0.258, 0.3821], ["O", 0.3368, 0.9579, 0.536], ["O", 0.8852, 0.1864, 0.6074], ["O", 0.8634, 0.5986, 0.4346], ["O", 0.235, 0.9865, 0.6494], ["Zr", 0.694, 0.8673, 0.3197], ["Zr", 0.2858, 0.9306, 0.327], ["O", 0.4042, 0.2494, 0.5786], ["Zr", 0.6922, 0.9967, 0.6515], ["Zr", 0.9548, 0.0498, 0.5674], ["O", 0.9867, 0.0727, 0.8165], ["O", 0.6469, 0.6714, 0.4376], ["O", 0.7252, 0.9825, 0.3882], ["Zr", 0.9486, 0.5739, 0.5092], ["O", 0.8194, 0.8343, 0.7308], ["O", 0.201, 0.0706, 0.3314], ["O", 0.1003, 0.3683, 0.7404], ["Mg", 0.9046, 0.6193, 0.3534], ["Zr", 0.4811, 0.8912, 0.5448], ["O", 0.9545, 0.4718, 0.3686], ["O", 0.3878, 0.673, 0.5549], ["O", 0.254, 0.5768, 0.3597], ["Zr", 0.3764, 0.6377, 0.6563], ["Zr", 0.1043, 0.4522, 0.4084], ["O", 0.7058, 0.3586, 0.2474], ["Zr", 0.6098, 0.4028, 0.5465], ["Zr", 0.7201, 0.3658, 0.6683], ["Mg", 0.241, 0.8775, 0.7145], ["O", 0.8892, 0.2843, 0.4396], ["Zr", 0.9952, 0.9369, 0.348], ["Zr", 0.3545, 0.6726, 0.2927], ["O", 0.2908, 0.7242, 0.7052], ["O", 0.8106, 0.8504, 0.5321], ["O", 0.2426, 0.1282, 0.4389], ["Mg", 0.9141, 0.1181, 0.4277], ["Zr", 0.7706, 0.3621, 0.4138], ["O", 0.8893, 0.9866, 0.297], ["O", 0.9208, 0.1361, 0.5062], ["O", 0.1819, 0.1469, 0.725], ["O", 0.0954, 0.2593, 0.3866], ["H", 0.5191, 0.9661, 0.3023], ["H", 0.5955, 0.8079, 0.2155], ["H", 0.2322, 0.4576, 0.216], ["H", 0.7488, 0.3404, 0.2175], ["H", 0.9984, 0.305, 0.8683], ["H", 0.4836, 0.4503, 0.9195], ["H", 0.9285, 0.8646, 0.8508], ["H", 0.231, 0.5542, 0.8339]]}, "definitions": "The barrier for holes is the channel's valence edge less the insulator's, and that for electrons is the insulator's conduction edge less the channel's. By our own rule, the glass's valence edge passes over one filled level for every 20 anions, which in oxides usually puts it 0.2 to 0.7 eV under the highest, and with nitrogen can put it further. Its conduction edge passes over up to as many empty levels that are spread over fewer than ten atoms.", "run_times": ["r²SCAN and HSE06 on the channel in our DFT code, 2 runs (3 to 12 atoms): 8 to 30 s each on 16 vCPUs (AMD EPYC, Intel Xeon).", "melt, quench and vibrations of the glass with PET-MAD, 6 runs (104 atoms): 2,527 to 2,628 s each on 4 vCPUs (AMD EPYC).", "r²SCAN relaxation of the glass in our DFT code, 6 runs (104 atoms): 164 to 568 s each on 16 vCPUs (AMD EPYC).", "levels of the glass in our DFT code, once with HSE06 and twice with dielectric-dependent PBE0, 6 runs (104 atoms): 197 to 679 s each on 16 vCPUs (AMD EPYC, Intel Xeon).", "melt and quench of the film with PET-MAD, 16 runs (125 atoms): 1,475 to 3,517 s each on 4 vCPUs (AMD EPYC).", "relaxation of the sheet on the film with PET-MAD and D3, 16 runs (161 atoms): 392 to 826 s each on 4 vCPUs (AMD EPYC).", "r²SCAN+rVV10 relaxation of the stack in our DFT code, 16 runs (161 atoms): 52 to 155 s each on 16 vCPUs (AMD EPYC, Intel Xeon)."]}